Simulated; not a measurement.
{"reaction": "LaCp3 → LaCp2 + Cp", "what": "Loss of Cp from tris(cyclopentadienyl)lanthanum as a radical, in the gas", "ligands": {"Cp": "cyclopentadienyl"}, "about": "Each species is calculated as one uncharged molecule in vacuum, in its lowest form found, whatever its form in a real solid, liquid or vapour. Molecules are chosen to fill series, and some have never been made.", "series": ["Loss of Cp from MCp3 as a radical, in the gas", "Loss of X from LaCp2X as a radical, in the gas", "Loss of X from LaX3 as a radical, in the gas"], "method": {"program": "The DFT code, in Gaussian basis sets, with all electrons and scalar relativity (X2C).", "structures": "Shapes, conformers and spins were searched with the learned potential OrbMol-v2. The lowest few of each spin were then relaxed in PBE0-D3(BJ), which also gave the harmonic vibrations. That used x2c-TZVPPall on C and H, and the energies' basis on other atoms.", "energies": "Single points on those structures, each with a search for lower electronic states, in x2c-TZVPPall (quadruple zeta from K on) with added diffuse functions, and with no counterpoise correction. Open shells are unrestricted, and so is a singlet where that lowers it. Each species has the spin that is lowest in ωB97M-V, which is the main method. ωB97M(2) is a double hybrid. Its second-order term can fail badly for a partly filled d shell, above all in the first row.", "CCSD(T)": "On restricted Hartree–Fock orbitals, in x2c-TZVPPall, plus MP2's change on going to x2c-QZVPPall with added diffuse functions. Hf to Hg instead have cc-pwCVTZ-PP and cc-pwCVQZ-PP, with core potentials. The valence is correlated, with any shells just under it, and the rest is frozen. It isn't extrapolated to a complete basis.", "thermal_terms": "An ideal gas at 1 bar, of rigid rotors with PBE0-D3(BJ)'s unscaled harmonic vibrations. The entropy of modes under about 100 cm⁻¹ is damped by Grimme's formula. Only one conformer counts, so entropies and free energies of floppy molecules are rough. All the methods share these terms, and the spin–orbit shift.", "charges_and_bond_orders": "Intrinsic charges and spin populations come from the DFT code's own form of intrinsic atomic orbitals, and bond orders are Wiberg–Mayer indices in similar orbitals.", "spin_orbit_coupling": "Its shift is that of self-consistent two-component PBE0, in a triple-zeta basis with spin–orbit core potentials on heavy atoms. A light degenerate radical has its first-order lowering instead, and a free F, Cl or Br atom has its hydride's shift plus that lowering (an atom's from the DFT code's built-in PBE atom)."}, "check_against_measurements": "This reaction counts as unchecked, as the check had too few cases like it. On 30 measured transition metals' bond enthalpies (nearly all to F, Cl or methyl, and none of them to Zr or Hf), ωB97M-V is off by a mean of 18 kJ/mol (4.8%), and passes the marks that were set beforehand.", "check_of_the_search": "Of 139 random reactions that were searched again, with 2.5 times the effort and other random starts, 0 of 263 species and 2 of 32 saddles came out over 4 kJ/mol lower. The largest fall in a barrier was 41 kJ/mol (13%). The reaction enthalpies moved by a mean of 0.1 kJ/mol (0.04%). That leaves out 1 whose repeat hadn't ended.", "doubts": ["Some of these results are doubtful; see the notes after them."], "products_less_reactants": {"enthalpy_at_298_K_kJ_per_mol": {"ωB97M-V": 432.7, "PBE0-D3(BJ)": 404.8, "r²SCAN-D4": 396.6, "ωB97M(2)": 428.1, "CCSD(T)": 429.3}, "its_parts_kJ_per_mol": {"ωB97M-V electronic energy": 446.1, "spin–orbit shift": -0.3, "PBE0-D3(BJ) zero-point energy": -15.5, "heating to 298 K": 2.5}, "ωB97M-V_Gibbs_energy_at_1_bar_kJ_per_mol": {"298 K": 365, "500 K": 319, "700 K": 273}, "D3(BJ)_dispersion's_part_of_PBE0's_value_kJ_per_mol": 22.7}, "the_broken_bond_in_PBE0-D3(BJ)": {"ligand": "Cp", "binds": "by 5 of its 5 possible donor atoms", "distances_Å": {"La–C": [2.808, 2.81, 2.814, 2.815, 2.832]}, "sum_of_those_bonds'_orders": 1.06, "ligand's_intrinsic_charge_e": -0.38, "ligand's_Bader_charge_e": -0.63, "electronic_energy_to_part_the_unrelaxed_fragments_kJ_per_mol": 442, "their_relaxation_afterwards_kJ_per_mol": {"the rest": -9, "the ligand": -15}}, "ceilings_on_the_rate": {"method": "A rough ceiling, as no path was searched: the equilibrium constant, times the rate at which the two products would rejoin if every collision of hard spheres 5 Å across did so, and at most kT/h. A barrier to rejoining, a change of spin or the need to line up makes the real rate lower, perhaps by powers of ten. It's the forward rate alone, in the high-pressure limit, so a small molecule at a reactor's pressure can be far slower, and a surface far faster. The rates aren't checked against measurements, and an error of 10 kJ/mol changes one 8-fold at 300 °C. The methods share their entropies, whose error can be tenfold too, and isn't in the spread.", "200 °C": {"log10_of_the_rate_per_s": {"PBE0-D3(BJ)": -23.1, "r²SCAN-D4": -22.2, "ωB97M(2)": -25.6, "CCSD(T)": -25.8}, "spread_across_methods_in_powers_of_ten": 4.0, "in_ωB97M-V": {"set_by": "the products' parting", "ΔH_kJ_per_mol": 432, "log10_of_the_prefactor_of_exp(−ΔH/RT)_per_s": 21.5}}, "300 °C": {"log10_of_the_rate_per_s": {"PBE0-D3(BJ)": -15.3, "r²SCAN-D4": -14.5, "ωB97M(2)": -17.4, "CCSD(T)": -17.5}, "spread_across_methods_in_powers_of_ten": 3.3, "in_ωB97M-V": {"set_by": "the products' parting", "ΔH_kJ_per_mol": 431, "log10_of_the_prefactor_of_exp(−ΔH/RT)_per_s": 21.4}}, "400 °C": {"log10_of_the_rate_per_s": {"PBE0-D3(BJ)": -9.8, "r²SCAN-D4": -9.2, "ωB97M(2)": -11.6, "CCSD(T)": -11.7}, "spread_across_methods_in_powers_of_ten": 2.8, "in_ωB97M-V": {"set_by": "the products' parting", "ΔH_kJ_per_mol": 430, "log10_of_the_prefactor_of_exp(−ΔH/RT)_per_s": 21.4}}}, "species": [{"species": "LaCp3", "name": "tris(cyclopentadienyl)lanthanum", "formula": "C15H15La", "spin": "singlet", "starts_relaxed": {"by the learned potential": 32, "by DFT, until clearly higher": 1}, "in_PBE0-D3(BJ)": {"bonds_to_the_centre": [{"ligand": "Cp", "count": 3, "binds": "by 5 of its 5 possible donor atoms", "distances_Å": {"La–C": [2.808, 2.81, 2.814, 2.815, 2.832]}, "sum_of_those_bonds'_orders": 1.06, "ligand's_intrinsic_charge_e": -0.38}], "angles_degrees": {"Cp–La–Cp": [120]}, "centre's_charge_e": {"intrinsic": 1.15, "Bader": 1.88}, "dipole_moment_D": 0.01, "highest_filled_level_eV": -5.94, "orbital_gap_eV": 4.54, "zero_point_energy_kJ_per_mol": 657.5, "entropy_at_298_K_J_per_mol_K": 501, "strongest_harmonic_infrared_bands_[cm⁻¹,km/mol]": [[230, 32], [263, 60], [783, 587], [793, 90], [1039, 93]], "atoms_Å": "La 0.000 0.000 0.000; C -1.678 0.941 -2.046; C -0.981 -0.130 -2.630; C 0.368 0.259 -2.779; C 0.499 1.575 -2.300; C -0.761 1.994 -1.834; H -2.733 0.961 -1.811; H -1.404 -1.080 -2.923; H 1.156 -0.336 -3.221; H 1.406 2.159 -2.287; H -0.994 2.967 -1.423; C 2.585 -0.332 1.067; C 2.692 0.777 0.198; C 1.975 1.843 0.767; C 1.424 1.395 1.987; C 1.813 0.057 2.177; H 3.047 -1.299 0.923; H 3.238 0.803 -0.733; H 1.873 2.835 0.350; H 0.839 1.990 2.676; H 1.560 -0.564 3.022; C -1.232 -2.513 0.309; C -2.313 -1.632 0.126; C -2.390 -0.798 1.256; C -1.367 -1.179 2.152; C -0.651 -2.237 1.567; H -0.924 -3.291 -0.376; H -2.965 -1.597 -0.734; H -3.130 -0.027 1.427; H -1.177 -0.741 3.121; H 0.187 -2.757 2.007"}}, {"species": "LaCp2", "name": "bis(cyclopentadienyl)lanthanum", "formula": "C10H10La", "spin": "doublet", "⟨S²⟩_in_ωB97M-V": 0.751, "starts_relaxed": {"by the learned potential": 32, "by DFT, until clearly higher": 2}, "in_PBE0-D3(BJ)": {"bonds_to_the_centre": [{"ligand": "Cp", "count": 1, "binds": "by 5 of its 5 possible donor atoms", "distances_Å": {"La–C": [2.745, 2.759, 2.76, 2.773, 2.783]}, "sum_of_those_bonds'_orders": 1.26, "ligand's_intrinsic_charge_e": -0.35}, {"ligand": "Cp", "count": 1, "binds": "by 5 of its 5 possible donor atoms", "distances_Å": {"La–C": [2.728, 2.752, 2.758, 2.793, 2.802]}, "sum_of_those_bonds'_orders": 1.25, "ligand's_intrinsic_charge_e": -0.35}], "angles_degrees": {"Cp–La–Cp": [129]}, "centre's_charge_e": {"intrinsic": 0.71, "Bader": 1.33}, "centre's_intrinsic_spin_population": 0.95, "dipole_moment_D": 2.79, "highest_filled_level_eV": -3.16, "orbital_gap_eV": 1.9, "zero_point_energy_kJ_per_mol": 436.6, "entropy_at_298_K_J_per_mol_K": 441, "strongest_harmonic_infrared_bands_[cm⁻¹,km/mol]": [[261, 32], [764, 126], [778, 149], [796, 33], [1033, 91]], "atoms_Å": "La 0.000 0.000 0.000; C 1.328 -2.401 0.289; C 1.629 -1.962 -1.016; C 0.455 -2.049 -1.793; C -0.576 -2.543 -0.972; C -0.040 -2.754 0.316; H 2.026 -2.481 1.109; H 2.596 -1.629 -1.365; H 0.362 -1.790 -2.837; H -1.592 -2.738 -1.283; H -0.574 -3.156 1.167; C 0.038 2.046 -1.839; C -0.129 2.722 -0.611; C 1.061 2.590 0.130; C 1.968 1.827 -0.629; C 1.338 1.495 -1.848; H -0.683 1.994 -2.641; H -1.011 3.268 -0.305; H 1.253 3.006 1.110; H 2.974 1.563 -0.339; H 1.782 0.935 -2.658"}}, {"species": "Cp", "name": "cyclopentadienyl radical", "formula": "C5H5", "smiles": "[CH]1C=CC=C1", "spin": "doublet", "⟨S²⟩_in_ωB97M-V": 0.767}], "notes_on_the_results": {"doubts": ["CCSD(T) is unsure for LaCp2, whose T1 diagnostic is 0.070."]}, "run_times": ["search over shapes, conformers and spins, with the learned potential OrbMol-v2, 3 runs (10 to 31 atoms): 20 to 206 s each on 4 vCPUs (AMD EPYC).", "PBE0-D3(BJ) relaxations and vibrations, in the DFT code, 2 runs (21 to 31 atoms): 278 to 525 s each on 16 vCPUs (AMD EPYC).", "single points in four functionals, with PBE0's charges and bond orders, in the DFT code, 2 runs (21 to 31 atoms): 197 to 377 s each on 16 vCPUs (AMD EPYC).", "PBE0-D3(BJ) relaxations and vibrations, in the DFT code (10 atoms): 28 s on 4 vCPUs (AMD EPYC).", "single points in four functionals, with PBE0's charges and bond orders, in the DFT code (10 atoms): 54 s on 4 vCPUs (AMD EPYC).", "PBE0 single points without and with spin–orbit coupling, in the DFT code (31 atoms): 15 s on 16 vCPUs (AMD EPYC).", "CCSD(T) in a triple-zeta basis, and MP2 in a quadruple-zeta one, in the DFT code (31 atoms): 145 s on one H200.", "PBE0 single points without and with spin–orbit coupling, in the DFT code (21 atoms): 123 s on 8 vCPUs (AMD EPYC).", "CCSD(T) in a triple-zeta basis, and MP2 in a quadruple-zeta one, in the DFT code (21 atoms): 235 s on one H100.", "PBE0 single points without and with spin–orbit coupling, in the DFT code (10 atoms): 14 s on 4 vCPUs (AMD EPYC).", "CCSD(T) in a triple-zeta basis, and MP2 in a quadruple-zeta one, in the DFT code (10 atoms): 66 s on 8 vCPUs (AMD EPYC).", "PBE0-D3(BJ) single points of the two unrelaxed fragments, in the DFT code (21 atoms): 33 s on 8 vCPUs (AMD EPYC)."]}